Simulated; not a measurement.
{"formula": "Rb2KRhF6", "space_group": "Fm-3m", "property": "infrared spectrum", "method": {"name": "r²SCAN, from the harmonic vibrations at Γ and the Born charges", "program": "dft", "known_error": "In our tests of r²SCAN on 200 measured infrared and Raman lines of 41 crystals, half of the frequencies were within 1.6% and nine in ten within 7%, soft ones worst, but no intensity was compared with a measurement."}, "notes": ["By symmetry, the optical modes are A1g + Eg + 2T2g, seen in Raman spectra alone; 4T1u, seen in infrared spectra alone; and T1g + T2u, seen in neither.", "Only a few kinds of bond are examined in naming a mode's motion, so it may also stretch others.", "The lines are at their harmonic, transverse frequencies, and a negative one is imaginary. Stability away from Γ wasn't calculated. Intensities are areas, averaged over directions and for a mole of the formula as it's written. A relative one has the largest as 100, and is null where symmetry forbids the line. Only the main shares of the kinetic energy are given.", "The remaining notes are on the crystal's structure and ground state.", "In our tests on compounds of Rh, Ir, Pd, Pt or Au with oxygen or a halogen, the gap in r²SCAN was typically 30 to 50% narrower than HSE06's, which may itself be too wide."], "caution": "Some of these results are doubtful; see the notes after them.", "values": {"infrared_active_lines": 4, "strongest_line_cm-1": null, "as_calculated_for_the_unstable_structure": {"strongest_line_cm-1": 528, "its_intensity_km_per_mol": 1258, "total_intensity_km_per_mol": 1649, "highest_polar_longitudinal_frequency_cm-1": 579, "lines": [{"frequency_cm-1": -53, "symmetry": "T1g", "relative_intensity": null, "raman_active": false, "kinetic_energy": "F 100%", "motion": "turns RhF₆ groups"}, {"frequency_cm-1": 59, "symmetry": "T2g", "relative_intensity": null, "raman_active": true, "kinetic_energy": "Rb 99%"}, {"frequency_cm-1": 60, "symmetry": "T1u", "relative_intensity": 16, "raman_active": false, "kinetic_energy": "Rb 60%, F 21%, Rh 16%"}, {"frequency_cm-1": 184, "symmetry": "T1u", "relative_intensity": 15, "raman_active": false, "kinetic_energy": "K 73%, F 26%"}, {"frequency_cm-1": 185, "symmetry": "T2g", "relative_intensity": null, "raman_active": true, "kinetic_energy": "F 99%", "motion": "bends RhF₆ groups"}, {"frequency_cm-1": 198, "symmetry": "T2u", "relative_intensity": null, "raman_active": false, "kinetic_energy": "F 100%", "motion": "bends RhF₆ groups"}, {"frequency_cm-1": 269, "symmetry": "T1u", "relative_intensity": 0, "raman_active": false, "kinetic_energy": "F 56%, Rh 31%", "motion": "bends RhF₆ groups"}, {"frequency_cm-1": 517, "symmetry": "Eg", "relative_intensity": null, "raman_active": true, "kinetic_energy": "F 100%", "motion": "stretches Rh–F antisymmetrically"}, {"frequency_cm-1": 528, "symmetry": "T1u", "relative_intensity": 100, "raman_active": false, "kinetic_energy": "F 71%, Rh 29%", "motion": "stretches Rh–F antisymmetrically"}, {"frequency_cm-1": 560, "symmetry": "A1g", "relative_intensity": null, "raman_active": true, "kinetic_energy": "F 100%", "motion": "stretches Rh–F symmetrically"}]}}, "structure": {"cell": {"a": 8.902}, "sites": [["Rb", "8c", 0.25, 0.25, 0.25], ["K", "4a", 0, 0, 0], ["Rh", "4b", 0.5, 0.5, 0.5], ["F", "24e", 0.2776, 0, 0]], "relaxed_in": "r²SCAN", "starting_structure": "a measured one from the Crystallography Open Database"}, "ground_state": {"method": "r²SCAN", "program": "dft", "energy_above_hull_meV_per_atom": 0, "magnetic_order": "none"}, "notes_on_the_results": {"notes": ["No line or strength counts as a value, since the structure is unstable.", "The Born charges, as means over directions and each element's atoms, are 1.23 for Rb, 1.32 for K, 2.44 for Rh and −1.04 for F. A line's dipole needn't follow from the mean Born charges, since their principal values run from −1.78 to −0.66 for F. A flat surface's strongest phonon polariton, at which the permittivity is −1, lies at 563 cm⁻¹.", "An imaginary frequency means that in r²SCAN the crystal would distort along that vibration. Moving the atoms along the vibration at 53i cm⁻¹ would lower the space group to I4/m, R-3 or C2/m, or further, depending on how its components are combined."]}, "run_times": {"this_property": ["r²SCAN DFPT Γ-point phonons, permittivity and Born charges with their ground state (10 atoms, 5×5×5 k-mesh, further k-points of its own for the field's response): 18 s on 16 vCPUs (AMD EPYC)."]}}